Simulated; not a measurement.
{"formula": "Sr3Ce2PaN6", "space_group": "C2/m", "property": "Bader charges", "method": {"name": "r²SCAN, with Bader's analysis of the density", "program": "our DFT code", "known_error": "In our tests on over 100 crystals, our DFT code's and VASP's mean charges of an element differed by 0.01 e in the median, and by about 0.3 e at most, in perchlorates, where our DFT code's match a calculation with all the electrons."}, "notes": ["A Bader charge is not an oxidation state: in a salt it's usually smaller, and in an alloy it also counts how the atoms share the space.", "Our own script averages the atoms' charges, and gives any maximum of the density on a bond between two like atoms of a non-metal or metalloid to those atoms.", "Electrons between the atoms, as in an electride, count as an atom's unless the density has a maximum there.", "The values leave out spin–orbit coupling.", "The remaining notes are on the crystal's structure and ground state.", "Few compounds of Pa have been made, so a missing competing phase is likelier than usual.", "r²SCAN leaves the 4f electron of trivalent Ce at the Fermi level, which can make an insulator a metal. A partly filled 4f shell has several states in r²SCAN, and a calculation can end in one that is up to 0.1 eV per atom above the lowest.", "r²SCAN can give a metal moments that are too large, or that the real one lacks, and can choose the wrong order."], "caution": "The crystal's structure or ground state is in some doubt; see the notes after the results.", "structure": {"cell": {"a": 6.313, "b": 10.931, "c": 6.358, "beta": 109.35}, "sites": [["Sr", "2a", 0, 0, 0], ["Sr", "4g", 0, 0.3331, 0], ["Ce", "4h", 0, 0.1666, 0.5], ["Pa", "2d", 0, 0.5, 0.5], ["N", "4i", 0.2522, 0, 0.7058], ["N", "8j", 0.2271, 0.3418, 0.7068]], "relaxed_in": "r²SCAN", "starting_structure": "a calculated one from the Alexandria database"}, "values": {"mean_charges_e": {"Sr": 1.43, "Ce": 1.93, "Pa": 2.47, "N": -1.77}, "mean_basin_volumes_Å3": {"Sr": 17.7, "Ce": 17.8, "Pa": 17.1, "N": 16.9}}, "ground_state": {"method": "r²SCAN", "program": "our DFT code", "energy_above_hull_meV_per_atom": 0, "magnetic_order": "ferromagnetic", "kind_of_order_is_decided_in_this_method": false}, "notes_on_the_results": {"notes": ["The remaining notes are on the crystal's structure and ground state.", "The magnetic order is undecided, since the lowest states are too close to rank with confidence.", "The ground state's Fermi level lies about 0.2 eV above a gap of about 1.2 eV, with 1 electron between them for every 12 atoms. DFT can miss strong correlation in the 5f bands of protactinium, so the real states at the Fermi level may be quite different."]}, "run_times": {"this_property": ["Our DFT code, r²SCAN single point with Bader charges (12 atoms, 8×8×8 k-mesh, spin-polarised): 2.2 min on 16 vCPUs (Intel Xeon)."]}}